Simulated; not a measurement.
{"formula": "Na3POS3", "space_group": "Cmc2_1", "property": "surface energy and band edges", "of": {"face": "(1 1 0)", "termination": "NaS, with NaS at 0.44 Å and PO at 1.28 Å beneath it as cut"}, "method": {"name": "r²SCAN on a slab, with HSE06 for the band edges that are marked so", "program": "dft", "known_error": "In our tests on ten faces, ionisation energies were on average 0.4 eV off in HSE06 and 0.8 in r²SCAN, and up to 1.1 and 1.7 too low (MgO), and seven faces' affinities 0.3 and 0.4 eV off on average, and up to 0.9 and 1.2; the surface energy is untested."}, "notes": ["The band edges are the crystal's own, and leave out the face's states in the gap.", "The cut breaks 18.1 Na–S (2.84 to 3.11 Å) bonds per nm², for the two new faces together.", "The slab is bare and stoichiometric. A learned potential (PET-OMat) chose its cut and starting positions, from which r²SCAN relaxed it, with its middle held. A reconstruction may have been missed.", "The remaining notes are on the crystal's structure and ground state.", "The gap in r²SCAN is typically 20 to 30% too narrow, by our tests."], "values": {"surface_energy_J_per_m2": 0.29, "ionisation_energy_eV": 5.67, "electron_affinity_eV": 2.25, "ionisation_energy_hse06_eV": 6.12, "electron_affinity_hse06_eV": 2.04, "gap_at_face_eV": 3.06, "filled_surface_states_above_valence_top_eV": 0.36, "tensile_surface_stress_averaged_over_directions_N_per_m": 0.2, "outer_atoms_move_out_from_slab_middle_A": {"Na": -0.13, "S": 0.05}}, "structure": {"cell": {"a": 9.51, "b": 11.568, "c": 5.89}, "sites": [["Na", "4a", 0, 0.1293, 0], ["Na", "8b", 0.202, 0.3825, 0.0459], ["P", "4a", 0, 0.2942, 0.4355], ["O", "4a", 0, 0.3033, 0.1765], ["S", "4a", 0, 0.1199, 0.5208], ["S", "8b", 0.1792, 0.3674, 0.5626]], "relaxed_in": "r²SCAN", "starting_structure": "a measured one from the Crystallography Open Database", "slab": {"atoms": 48, "thickness_A": 22.0, "surface_cell": {"a": 5.89, "b": 7.49, "gamma": 90.0}}}, "ground_state": {"method": "r²SCAN", "program": "dft", "energy_above_hull_meV_per_atom": 0, "magnetic_order": "none"}, "run_times": {"this_property": ["The learned potential PET-OMat, first guess at the structure, which DFT may not use (16 atoms): 12 s on 4 vCPUs (AMD EPYC).", "The learned potential PET-OMat, screening and relaxations of candidate slabs, 3 runs (at most 128 atoms): from 2.4 min (1 face) to 8.4 min (12 faces) on 16 vCPUs (AMD EPYC), summing to 13 min.", "r²SCAN relaxation in a fixed cell, 6 runs (cell with vacuum): from 13 s (32 atoms, 6 k-points, 4 steps) to 33 s (80 atoms, 6 k-points, 5 steps) on 16 vCPUs (AMD EPYC), summing to 2.3 min.", "r²SCAN single point, 7 runs: from 9 s (16 atoms, 48 k-points) to 39 s (48 atoms, 6 k-points, cell with vacuum) on 4 vCPUs (AMD EPYC), summing to 2.6 min.", "r²SCAN single point, 5 runs (cell with vacuum): from 13 s (32 atoms, 12 k-points) to 29 s (80 atoms, 8 k-points) on 16 vCPUs (AMD EPYC), summing to 1.7 min.", "r²SCAN single point with band energies, 3 runs (cell with vacuum): from 43 s (48 atoms, 12 k-points, bands at 18 k-points) to 85 s (80 atoms, 8 k-points, bands at 18 k-points) on 16 vCPUs (AMD EPYC), summing to 3.2 min.", "r²SCAN single point with band energies, 2 runs (16 atoms, bands at 1 k-point): 7 s (16 k-points) and 10 s (36 k-points) on 4 vCPUs (AMD EPYC).", "HSE06 single point with band energies (16 atoms, 16 k-points, bands at 1 k-point): 19 s on 16 vCPUs (AMD EPYC).", "HSE06 single point, 3 runs (6 k-points, cell with vacuum): from 42 s (32 atoms) to 1.8 min (48 atoms) on 16 vCPUs (AMD EPYC), summing to 3.4 min.", "Together these used 6.7 vCPU-hours.", "These runs were for 3 cuts of its faces together."]}}